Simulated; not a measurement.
{"formula": "Nb3Cr2Ru", "space_group": "P4/mmm", "property": "Bader charges", "method": {"name": "r²SCAN, with Bader's analysis of the density", "program": "our DFT code", "known_error": "In our tests on over 100 crystals, our DFT code's and VASP's mean charges of an element differed by 0.01 e in the median, and by about 0.3 e at most, in perchlorates, where our DFT code's match a calculation with all the electrons."}, "notes": ["Sites are numbered by element in the order of the structure's list, and are given only where an element's atoms differ by 0.05 e or more.", "A Bader charge is not an oxidation state: in a salt it's usually smaller, and in an alloy it also counts how the atoms share the space.", "Our own script averages the atoms' charges, and gives any maximum of the density on a bond between two like atoms of a non-metal or metalloid to those atoms.", "Electrons between the atoms, as in an electride, count as an atom's unless the density has a maximum there.", "The remaining notes are on the crystal's structure and ground state.", "r²SCAN puts the magnetic metals Cr, Fe and Co too low in energy beside many of their compounds, so one that has been made can seem unstable, most of all where that element is among its competing phases.", "r²SCAN can give a metal moments that are too large, or that the real one lacks, and can choose the wrong order."], "values": {"mean_charges_e": {"Nb": 0.62, "Cr": -0.32, "Ru": -1.22}, "charges_of_unlike_sites_e": {"Nb1": 0.42, "Nb2": 0.72}, "mean_basin_volumes_Å3": {"Nb": 14.9, "Cr": 13.8, "Ru": 18.6}}, "structure": {"cell": {"a": 3.111, "c": 9.38}, "sites": [["Nb", "1a", 0, 0, 0], ["Nb", "2g", 0, 0, 0.3262], ["Cr", "2h", 0.5, 0.5, 0.1667], ["Ru", "1d", 0.5, 0.5, 0.5]], "relaxed_in": "r²SCAN", "starting_structure": "a guess, made by putting other elements into a known structure and scaling its cell"}, "ground_state": {"method": "r²SCAN", "program": "our DFT code", "energy_above_hull_meV_per_atom": 111, "magnetic_order": "ferromagnetic"}, "run_times": {"this_property": ["Our DFT code, r²SCAN single point with Bader charges (6 atoms, 968 k-points, spin-polarised): 49 s on 4 vCPUs (AMD EPYC)."]}}